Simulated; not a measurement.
{"formula": "YTa2Ga4", "space_group": "I4/mmm", "property": "optical response and colour of a metal", "method": {"name": "r²SCAN", "program": "dft", "known_error": "In our tests on 21 metals, its reflectance near 633 nm missed the measured one by 4 percentage points in the median, but by 19 to 28 in copper, TiN and AuAl₂, and in an earlier test by 38 in VN."}, "notes": ["The spectrum is that of independent particles, without local fields or spin–orbit coupling. The free electrons' damping isn't calculated, but taken as 0.1 eV. The transitions between bands are smeared by 0.1 eV, and their lifetimes, which would smooth peaks and dips, are left out.", "A reflectance is a flat surface's at normal incidence, and the colour is that of its mirror reflection in daylight. They and ε are means over polarisations. The film is free-standing and has that mean ε, and the sunlight is AM1.5G. The sphere is far smaller than the wavelength, and a value for a range is a mean over photon energy. The dip is the lowest clear local minimum from 390 to 750 nm, and its place is only rough.", "The lowest plasmon is taken as the first energy at which ε₁ rises through zero with an ε₂ under 2, or under 5 if that zero is sharp. The strongest peak of energy loss can lie far higher. Over 8 eV ε₁ often grazes zero, so the plasmon can be many eV wide, and another zero could have counted. Its energy hasn't been tested against measurement."], "structure": {"cell": {"a": 6.712, "c": 5.522}, "sites": [["Y", "2a", 0, 0, 0], ["Ta", "4d", 0, 0.5, 0.25], ["Ga", "8h", 0.3052, 0.3052, 0]], "relaxed_in": "r²SCAN", "starting_structure": "a calculated one, made by putting other elements into a structure from the Materials Project or the Crystallography Open Database and relaxing it with the learned potential PET-OMat"}, "values": {"unscreened_plasma_energy_of_free_electrons_eV": 3.74, "least_unscreened_plasma_energy_over_polarisations_eV": 3.48, "polarisation_of_plasmon_and_onset": "along c", "lowest_plasmon_eV": 16.91, "interband_onset_eV": null, "reflectance_percent": {"450 nm": 46, "550 nm": 47, "633 nm": 48, "650 nm": 48}, "permittivity_at_633_nm": {"ε1": 6.1, "ε2": 18}, "dip_in_reflectance": {"wavelength_nm": 440, "reflectance_percent": 46}, "interband_ε2": {"0.5 eV": 30, "0.75 eV": 32, "1 eV": 33, "1.25 eV": 25, "1.5 eV": 19, "2 eV": 18, "3 eV": 20, "5 eV": 11}, "colour_CIELAB": {"L*": 74, "a*": 1, "b*": 0, "C*": 1}, "sunlight_absorbed_by_an_opaque_piece_percent": 47, "daylight_through_a_10_nm_film_percent": 25, "width_of_hyperbolic_range_eV": 0.0, "absorption_of_a_small_sphere_in_water_um2_per_um3": {"400 to 700 nm": 11, "700 to 1350 nm": 5.9}, "mean_interband_ε2_from_800_to_2500_nm": 28}, "ground_state": {"method": "r²SCAN", "program": "dft", "energy_above_hull_meV_per_atom": 50, "magnetic_order": "none"}, "notes_on_the_results": {"notes": ["The free electrons' plasma energy is 3.74 eV (3.5 across c and 4.2 along c). The plasmon is given for light polarised along c, where the crystal conducts best. That polarisation's ε₁ first rises through zero at 0.67 eV, but with an ε₂ of 36 that is too damped to count as a plasmon. The lowest zero that is sharp, or has little loss, is the plasmon at 16.91 eV.", "For light polarised along c, the ε₂ of the transitions between bands is already over 1 at 0.3 eV, the lowest energy that is looked at, so no onset is given. A clear window, in which it stays under 1 just above the plasmon, is looked for only where the plasmon lies under 5 eV.", "At 633 nm, depending on the polarisation, it reflects 46% across c and 52% along c, a contrast of 6 points.", "The absorption of a small sphere of it in water has no strong, clear peak between 0.5 and 5 eV, but rises to 41 μm² per μm³ by 5 eV. The sphere's plasmon needs ε₁ near −3.5 and a small ε₂.", "From 4.44 eV to 5.63 eV, ε₁ is negative for one polarisation and positive for another, and that is the widest of several such stretches. But to count as hyperbolic it has to be larger in size than ε₂ in both, and no such range is 0.05 eV wide. Within that stretch it comes nearest at 5.24 eV, where ε is 2.6 + 11i across c and −3.1 + 12i along c."]}, "run_times": {"this_property": ["r²SCAN single point with independent-particle optics (7 atoms, 8×8×8 k-mesh, 98 bands, k·p interpolation between the k-points): 64 s on 4 vCPUs (AMD EPYC)."]}}